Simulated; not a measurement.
{"formula": "Pa(SO4)2Br", "space_group": "P-3m1", "property": "refractive index and optical absorption", "method": {"name": "r²SCAN with spin–orbit coupling, by independent particles, with the shift that would give HSE06's gap without the coupling, and without excitons, local fields or phonons", "program": "dft", "known_error": "In our tests it missed 15 measured gaps of compounds of Tl, Pb or Bi by 0.4 eV on average, mostly too low, and eight refractive indices were 4% too high."}, "notes": ["Each transition is smeared by 0.1 eV, which limits how well an onset is placed.", "Local fields, which are strong in a molecule or a molecular ion, would lower the index most along its bonds, and can halve the birefringence. r²SCAN misplaces the f levels of Pa, so the transitions from or to them are unreliable.", "The remaining notes are on the crystal's structure and ground state.", "Few compounds of Pa have been made, so a missing competing phase is likelier than usual.", "Where empty 5f levels set the gap, that in r²SCAN can be far narrower than a hybrid functional's, and we haven't tested it against measurement.", "With spin–orbit coupling a gap in r²SCAN is usually too narrow, so it needn't be nearer the real one than the gap without."], "values": {"refractive_index_at_long_wavelengths": 1.99, "electronic_permittivity": 3.95, "refractive_index_at_589_nm": 2.19, "refractive_index_at_589_nm_by_polarisation": {"across c": 2.01, "along c": 2.52}, "birefringence_at_long_wavelengths": 0.27, "birefringence_at_589_nm": 0.512, "abbe_number": null, "onset_of_direct_absorption_at_1_per_μm_eV": 2.36, "onset_above_band_gap_eV": 0.01, "onset_of_direct_absorption_at_10_per_μm_eV": 2.57, "direct_absorption_at_589_nm_per_μm": 0, "efficiency_of_an_ideal_solar_cell_0.5_μm_thick_by_direct_absorption_percent": 14.7}, "structure": {"cell": {"a": 6.026, "c": 5.859}, "sites": [["Pa", "1a", 0, 0, 0], ["S", "2d", "1/3", "2/3", 0.2341], ["Br", "1b", 0, 0, 0.5], ["O", "2d", "1/3", "2/3", 0.4764], ["O", "6i", 0.2017, 0.7983, 0.1336]], "relaxed_in": "r²SCAN", "starting_structure": "a calculated one from the Alexandria database"}, "ground_state": {"method": "r²SCAN", "program": "dft", "energy_above_hull_meV_per_atom": 0, "magnetic_order": "none"}, "notes_on_the_results": {"notes": ["Every transition is moved up by 0.90 eV, which without the coupling would make the least direct gap 2.64 eV, as in HSE06. The coupling narrows r²SCAN's least direct gap by 0.29 eV, to 1.45 eV, which the shift makes 2.36 eV. It narrows r²SCAN's band gap by 0.24 eV, and the same change turns the 2.59 eV in HSE06 into 2.35 eV.", "The polarisations' onsets lie close together: their spread, from where one reaches 1 per μm to where all do, is 0.07 eV.", "Up to 9 eV, the mean ε₂, smoothed by 0.1 eV, has 5 peaks, of which the lowest in energy and the most prominent are 2.5 at 2.7 eV, 3.2 at 3.5 eV, 2.5 at 4.3 eV and 2.2 at 7.9 eV.", "The mean index rises by 0.4310 from 656 to 486 nm, for an Abbe number of 2.8, which doesn't count, since the crystal absorbs at or near those wavelengths.", "Sunlight (AM1.5G) offers 8.2 mA/cm² above the band gap of 2.35 eV, of which a film 500 nm thick on a mirror, with no reflection at its front, absorbs 7.8. With only the radiative loss of a perfect absorber with that gap, a film's efficiency would be 14.7%.", "Without the coupling, by the same functional and shift, absorption would reach 1 per μm at 2.65 eV, which is 0.06 eV above its band gap of 2.59 eV; the index at 589 nm would be 2.16; a film's efficiency would be 9.2%."]}, "run_times": {"this_property": ["r²SCAN single point (12 atoms, 4×4×4 k-mesh): 13 s on 4 vCPUs (Intel Xeon).", "HSE06 single point with band energies (12 atoms, 4×4×4 k-mesh, bands at 4 k-points): 63 s on 16 vCPUs (Intel Xeon).", "r²SCAN+SOC single point with band energies (12 atoms, 4×4×4 k-mesh, with a search for the band edges over many further k-points): 8 s on 16 vCPUs (Intel Xeon).", "r²SCAN+SOC single point with independent-particle optics (12 atoms, 150 k-points, 9,600-point k-mesh for the optics, 102 empty bands): 14 min on 32 vCPUs (AMD EPYC).", "r²SCAN single point with independent-particle optics (12 atoms, 150 k-points, 9,600-point k-mesh for the optics, 91 bands): 78 s on 16 vCPUs (Intel Xeon).", "r²SCAN single point with independent-particle optics (12 atoms, 5×5×5 k-mesh, 91 bands, k·p interpolation between the k-points): 28 s on 4 vCPUs (Intel Xeon).", "Together these used 8.3 vCPU-hours."]}}